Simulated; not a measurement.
{"material": "amorphous Ti₁O₁.₇₁N₀.₁₉ on 4H-SiC", "family": "amorphous insulators on GaN and silicon carbide", "design": {"channel": "4H-SiC", "host": "Ti", "guest": null, "share": 0.3, "nitrogen": 0.1}, "what": "band alignment of amorphous Ti₁O₁.₇₁N₀.₁₉ on 4H-SiC(0001)", "method": "The line-up is the mean of 9 stacks in r²SCAN, and the insulator's edges are the median of 6 vibrating cells in dielectric-dependent PBE0. All were quenched with the learned potential PET-MAD. The channel's edges are HSE06's, with spin–orbit coupling. The code is our DFT code, but for the channel's lattice and spin–orbit shift and the permittivity, which are VASP's. The interfaces are abrupt, with no interlayer. A stack has a gap if r²SCAN gives it over 0.3 eV at its one k-point. The others are averaged in, and the barriers are unsound if they are the majority. VASP is version 6.6.1, in our patched build r9 for the channel, and our patched build r10 for the permittivity. Stacks and cells of the glass are tested by their structures, with limits of our own, and those that fail are left out of the means. A stack fails if no chain of bonds leads through its insulator, if it holds a molecule of N₂, or if it partly crystallised. A cell of the glass fails for either of the last two reasons, and also counts as partly crystallised if neighbouring cations' bond-order vectors q₆ overlap by over 0.5 on average. One with a bond between two anions is also run in r²SCAN on 2×2×2 k-points, and fails unless it has a gap of at least 0.5 eV there. Any that fail several tests are counted under only one. The method's own check against measurements was made without these tests. In 4 of the 6 cells of the glass that count, the conduction edge passes over a different number of empty levels in the snapshot than at rest, so its shift with the vibrations is partly a change of level. PET-MAD gives forces in two ways, as the gradient of its energy and by a quicker direct prediction, which needn't agree with it. The glass alone was quenched with the gradient. The stacks, and the glasses in the method's own check against measurements, were quenched with the direct forces. On average, the middles of the stacks' films are 92% as dense as the glass. The optical permittivity is from r²SCAN in VASP.", "check_against_measurements": {"summary": "Barriers for holes were compared with 18 photoemission values from three groups, mostly of simple oxides on GaN. A change of insulator within one group's values was 0.63 eV off, against 1.03 eV for predicting no change, but among the metal oxides alone it was hardly better than predicting no change. Barriers for electrons failed the same check (1.6 eV off, no better than no change), and oxynitrides, the interface's own dipole and the other properties are unchecked.", "properties": {"barrier for holes": {"bar": "missed, with an error in a change of 0.63 eV, where 0.5 was allowed and predicting no change gives 1.03", "least_change_taken_as_resolved": "0.65 eV"}}, "failed": {"barrier for electrons": "an error in a change of 1.63 eV, against a bar of 0.50 and 1.60 for predicting no change"}}, "known_limit": "Against 12 measured cases on GaN and SiC, ten of this method's conduction edges were within about 0.8 eV, as often high as low. MgO's was about 3 eV too low, and that of an oxide of Al and Ti 1.5 eV too high. So a change in the barrier for electrons between insulators was no better than predicting none.", "caveats": ["By our own rule, a cell is partly crystallised if its cations' strongest Bragg peak is over half a perfect crystal's. Glassy ones have 0.15 to 0.4 of it, and some lie between.", "The hybrid's gaps of these glasses can miss those of real films by about 2 eV either way. Silica's is 9.9 eV against a measured 8.9 (Afanas'ev and Stesmans, 2000), and MgO's barriers on GaN are 2.3 eV for holes and 0.1 for electrons, against a measured 1.2 and 2.8 (Supardan and colleagues, 2019)."], "percent_of_stacks_with_a_gap": 100.0, "channel_gap_ev": 3.137, "values": {"electron_barrier_ev": -0.496, "hole_barrier_ev": 1.504, "insulator_gap_ev": 4.145, "density_g_cm3": 3.338, "optical_permittivity": 4.99}, "standard_errors_of_sampling": {"electron_barrier_ev": 0.073, "hole_barrier_ev": 0.105, "insulator_gap_ev": 0.083, "density_g_cm3": 0.057, "optical_permittivity": 0.105}, "tests_of_the_structures": {"stacks": {"calculated": 10, "passed": 9, "partly_crystallised": 1}, "cells_of_the_glass": {"calculated": 6, "passed": 6}}, "definitions": "The barrier for holes is the channel's valence edge less the insulator's, and that for electrons is the insulator's conduction edge less the channel's. By our own rule, the glass's valence edge passes over one filled level for every 20 anions, which in oxides usually puts it 0.2 to 0.7 eV under the highest, and with nitrogen can put it further. Its conduction edge passes over up to as many empty levels that are spread over fewer than ten atoms.", "run_times": ["r²SCAN and HSE06 on the channel's crystal in our DFT code (8 atoms): 8 s on 16 vCPUs (Intel Xeon).", "melt and quench of the insulator on the channel with PET-MAD, 10 runs (278 atoms): 992 to 1,793 s each on 16 vCPUs (AMD EPYC, Intel Xeon).", "r²SCAN relaxation of the stack in our DFT code, 10 runs (374 atoms): 241 to 903 s each on 16 vCPUs (AMD EPYC, Intel Xeon).", "melt, quench and vibrations of the glass with PET-MAD, on its energy's gradient, 6 runs (105 atoms): 2,239 to 2,509 s each on 4 vCPUs (AMD EPYC).", "r²SCAN relaxation of the glass in our DFT code, 6 runs (105 atoms): 143 to 423 s each on 16 vCPUs (AMD EPYC).", "levels of the glass in our DFT code, once with HSE06 and twice with dielectric-dependent PBE0, 6 runs (105 atoms): 266 to 446 s each on 16 vCPUs (AMD EPYC, Intel Xeon)."]}